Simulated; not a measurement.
{"material": "P6₃/mmc V₂GaC(0001) on C2/c Pd₅B₂(201)", "family": "joints between two conductors", "design": {"substrate": "Pd5B2", "film": "V2GaC", "fit": 1}, "method": "One abrupt interface between two stoichiometric slabs in vacuum, at 0 K, with the film strained to the substrate. Indices are on the axes of each space group's standard setting. Each crystal was relaxed beforehand in r²SCAN+rVV10 in VASP. The learned potential PET-MAD ranked its faces and endings, and with D3 chose the arrangement, and but for magnetic metals and some other magnets set the film's thinning and inner displacements and each slab's far face, which DFT holds as they are. r²SCAN+rVV10 in our DFT code (PAW, 480 eV, dipole correction) relaxed up to 6 Å on each side of the interface, and the same atoms of each slab alone, for up to three pairs of endings. The values are those of the pair with the highest work of separation less the cost of its two cuts, which is the potential's less what the bare slabs gain in DFT.", "check_against_measurements": {"summary": "The works were compared with published values for 30 pairs. The 6 pairs of solid elements, whose values rest on estimated surface energies, were 0.27 J/m² off (root mean square), but the 24 of a metal on a carbide, nitride or boride, mostly measured as liquid drops and then raised by 28% (the median by which the solid metals' calculated surface energies exceed their liquids' measured surface tensions), were 1.3 J/m² too high on average, and their differences hardly beat predicting none (1.15 against 1.26 J/m²). The work functions of 41 faces, nearly all of elements, were 0.31 eV off, and 0.11 eV too low on average. Works between other compounds, and the distance, are unchecked. About a fifth of the library was added after this comparison: most of its magnets, ordered alloys and semimetals, every crystal of over 24 atoms, and those with Pr, Nd or a noble gas.", "properties": {"work of separation": {"bar": "missed, with an error in a change of 1.18 J/m², against a bar of 0.45 and 1.44 for predicting no change", "least_change_taken_as_resolved": "1.45 J/m²"}, "contact potential": {"bar": "missed, with an error in a change of 0.41 eV, against a bar of 0.30 and 0.82 for predicting no change", "least_change_taken_as_resolved": "0.45 eV"}}}, "warnings": ["Nothing tests how far the two crystals would react in time, or whether this interface could be grown. Other faces, endings or oxygen contents can give very different values."], "substrate": {"formula": "Pd5B2", "space_group": "C2/c", "lattice_lengths_A": [12.818, 4.963, 5.477], "face": "(201)", "cells_in_the_ending": 1, "outer_planes_before_relaxing": "Pd, Pd₃B at 0.5 Å, B at 0.8 Å, Pd at 1.1 Å", "on_the_relaxed_bare_face": "each element's outermost atom lies at a depth of 0.0 Å for Pd and 0.5 Å for B", "bare_work_function_eV": 4.88}, "film": {"formula": "V2GaC", "space_group": "P6_3/mmc", "lattice_lengths_A": [2.912, 2.912, 12.758], "face": "(0001)", "cells_in_the_ending": 1, "outer_planes_before_relaxing": "V, C at 1.1 Å, V at 2.2 Å", "on_the_relaxed_bare_face": "each element's outermost atom lies at a depth of 0.0 Å for V, 1.0 Å for C and 4.2 Å for Ga", "note": "The lattice lengths are the unstrained crystal's, and the bare levels the strained film's.", "bare_work_function_eV": 4.84}, "fit": "12 cells of V₂GaC(0001) on 2 of Pd₅B₂(201), with [1-100] along [010], in 88.7 Å² and 180 atoms; the film is strained by +2.2% and −1.6% in the plane and −0.2% along its normal", "values": {"work_of_separation_J_per_m2": 4.61, "shortest_distance_across_A": 2.22, "contact_potential_eV": -0.04}, "standard_errors": {}, "definitions": {"work_of_separation_J_per_m2": "The energy to part the interface into two relaxed slabs, with the film still strained.", "shortest_distance_across_A": "The shortest distance between an atom of the substrate and one of the film.", "contact_potential_eV": "The film's work function less the substrate's, on the bare faces that join."}, "search": ["the learned potential PET-MAD, with D3's dispersion, relaxed 96 placings of 6 pairs of endings, and has a work of separation of 5.12 J/m² for this one", "Pd₅B₂ ends, before relaxing and in one cell of its face, in Pd, Pd₃B at 0.5 Å, B at 0.8 Å, Pd at 1.1 Å", "V₂GaC ends, before relaxing and in one cell of its face, in V, C at 1.1 Å, V at 2.2 Å"], "other_endings": ["in the same DFT with Pd₅B₂ ending in Pd₃B, B at 0.4 Å, Pd at 0.8 Å, Pd at 1.6 Å, which ranks 0.29 J/m² behind: contact potential +0.02 eV and work of separation 4.41 J/m², with a bare work function of 4.82 eV for Pd₅B₂ and V–B nearest across (its joined cell's furthest atom, of Pd, moved 1.17 Å)", "in the same DFT with Pd₅B₂ ending in Pd, Pd at 0.9 Å, Pd₃B at 1.4 Å, B at 1.6 Å, which ranks 0.32 J/m² behind: contact potential +0.15 eV and work of separation 4.38 J/m², with a bare work function of 4.69 eV for Pd₅B₂ and V–B nearest across (its joined cell's furthest atom, of B, moved 1.91 Å; less sure, for a rearranged joined cell and the start of a reaction or of mixing)"], "bonding": "shortest distance across 2.22 Å (V–B, the film's atom first); contacts within 1.17 times their covalent radii and 0.7 Å of both atoms' shortest: V–B 11.3 per nm² at 2.22–2.75 Å, V–Pd 32.7 per nm² at 2.46–2.96 Å", "structure": {"cell_A": [[4.963, 0.0, 0.0], [0.0, 17.866, 0.0], [0.0, 0.0, 36.0]], "symbols": "Pd B Pd Pd Pd B Pd Pd B Pd Pd Pd B Pd Pd B Pd Pd Pd B Pd Pd B Pd Pd Pd B Pd Pd B Pd Pd Pd B Pd Pd B Pd Pd Pd B Pd Pd B Pd Pd Pd B Pd Pd B Pd Pd Pd B Pd Pd B Pd Pd Pd B Pd Pd B Pd Pd Pd B Pd Pd B Pd Pd Pd B Pd Pd B Pd Pd Pd B Pd Ga V C V Ga V C V Ga V C V Ga V C V Ga V C V Ga V C V Ga V C V Ga V C V Ga V C V Ga V C V Ga V C V Ga V C V Ga V C V Ga V C V Ga V C V Ga V C V Ga V C V Ga V C V Ga V C V Ga V C V Ga V C V Ga V C V Ga V C V Ga V C V", "substrate_atoms": 84, "positions_from_the_learned_potential_A": [[4.45, 3.9, 6.56], [3.87, 8.95, 7.16], [1.97, 5.43, 6.87], [2.73, 1.62, 7.0], [4.42, 6.9, 6.96], [1.35, 3.49, 7.29], [1.94, 8.3, 7.3], [0.38, 1.81, 8.22], [1.02, 6.7, 8.37], [2.75, 3.6, 8.87], [4.72, 8.62, 9.01], [0.26, 4.86, 8.95], [3.45, 1.61, 9.11], [2.86, 6.46, 9.44], [4.56, 0.11, 10.32], [3.94, 4.97, 10.66], [2.15, 1.66, 10.82], [0.36, 6.72, 10.88], [4.62, 2.92, 10.86], [3.97, 8.56, 11.1], [2.02, 4.5, 11.4], [2.97, 7.04, 12.27], [0.98, 2.99, 12.61], [0.38, 8.64, 12.81], [4.65, 4.75, 12.83], [0.28, 1.03, 12.85], [1.04, 6.59, 12.97], [2.88, 2.61, 13.41], [2.12, 5.14, 14.31], [3.91, 1.05, 14.52], [4.72, 6.68, 14.65], [0.29, 2.9, 14.84], [2.3, 8.04, 14.82], [4.03, 4.72, 15.12], [2.04, 0.84, 15.44], [3.06, 3.28, 16.55], [3.34, 8.4, 16.9], [0.61, 4.76, 16.74], [4.57, 0.8, 16.64], [3.07, 6.22, 16.78], [1.08, 2.39, 16.87], [0.64, 7.69, 16.93], [1.97, 12.83, 6.56], [1.39, 0.02, 7.16], [4.45, 14.36, 6.87], [0.25, 10.55, 7.0], [1.93, 15.83, 6.96], [3.83, 12.42, 7.29], [4.42, 17.24, 7.3], [2.86, 10.74, 8.22], [3.51, 15.63, 8.37], [0.27, 12.53, 8.87], [2.24, 17.55, 9.01], [2.74, 13.79, 8.95], [0.97, 10.54, 9.11], [0.38, 15.39, 9.44], [2.08, 9.04, 10.32], [1.46, 13.9, 10.66], [4.63, 10.59, 10.82], [2.84, 15.65, 10.88], [2.14, 11.85, 10.86], [1.49, 17.49, 11.1], [4.51, 13.43, 11.4], [0.43, 15.98, 12.18], [3.46, 11.92, 12.58], [2.73, 17.64, 12.79], [2.09, 13.69, 12.72], [2.84, 9.92, 12.84], [3.45, 15.66, 13.02], [0.41, 11.52, 13.43], [4.4, 14.06, 14.15], [1.43, 9.93, 14.49], [1.96, 15.58, 14.53], [2.77, 11.88, 14.71], [4.55, 16.88, 14.65], [1.33, 13.49, 14.79], [4.48, 9.64, 15.4], [0.24, 12.25, 16.35], [0.75, 16.89, 17.1], [2.54, 13.81, 16.58], [2.05, 10.15, 16.64], [0.07, 15.01, 16.61], [3.27, 11.91, 17.04], [2.78, 16.55, 16.78], [0.83, 16.62, 29.44], [1.66, 0.24, 27.36], [2.48, 16.62, 26.26], [0.82, 16.62, 25.16], [1.66, 0.24, 23.06], [0.83, 16.65, 20.94], [2.49, 16.67, 19.84], [1.62, 0.33, 18.68], [0.83, 1.74, 29.44], [1.66, 3.22, 27.36], [2.48, 1.73, 26.26], [0.82, 1.73, 25.16], [1.64, 3.21, 23.1], [0.84, 1.75, 20.99], [2.49, 1.77, 19.87], [1.66, 3.25, 18.84], [3.31, 0.25, 29.44], [4.14, 1.73, 27.36], [0.0, 0.24, 26.26], [3.3, 0.24, 25.16], [4.13, 1.72, 23.08], [3.3, 0.27, 20.93], [0.01, 0.32, 19.86], [4.17, 1.89, 18.82], [0.83, 4.71, 29.44], [1.66, 6.2, 27.36], [2.48, 4.71, 26.26], [0.82, 4.71, 25.16], [1.63, 6.2, 23.11], [0.81, 4.71, 21.06], [2.47, 4.73, 19.98], [1.63, 6.18, 18.91], [3.31, 3.22, 29.44], [4.14, 4.71, 27.36], [0.0, 3.22, 26.26], [3.3, 3.22, 25.16], [4.12, 4.7, 23.11], [3.29, 3.23, 21.03], [0.01, 3.27, 19.95], [4.1, 4.73, 18.85], [0.83, 7.69, 29.44], [1.66, 9.18, 27.36], [2.48, 7.69, 26.26], [0.82, 7.69, 25.16], [1.64, 9.21, 23.08], [0.8, 7.69, 21.05], [2.47, 7.65, 20.01], [1.71, 9.06, 18.86], [3.31, 6.2, 29.44], [4.14, 7.69, 27.36], [0.0, 6.2, 26.26], [3.3, 6.2, 25.16], [4.12, 7.71, 23.1], [3.29, 6.19, 21.08], [4.94, 6.18, 19.99], [4.11, 7.67, 18.92], [0.83, 10.67, 29.44], [1.66, 12.15, 27.36], [2.48, 10.67, 26.26], [0.82, 10.67, 25.16], [1.66, 12.16, 23.04], [0.82, 10.67, 20.92], [2.5, 10.64, 19.83], [1.71, 12.11, 18.69], [3.31, 9.18, 29.44], [4.14, 10.66, 27.36], [0.0, 9.18, 26.26], [3.3, 9.18, 25.16], [4.15, 10.7, 23.06], [3.31, 9.21, 21.0], [0.01, 9.17, 19.89], [4.13, 10.6, 18.63], [0.83, 13.65, 29.44], [1.66, 15.13, 27.36], [2.48, 13.64, 26.26], [0.82, 13.64, 25.16], [1.66, 15.12, 23.03], [0.83, 13.62, 20.88], [2.5, 13.63, 19.79], [1.65, 15.21, 18.75], [3.31, 12.16, 29.44], [4.14, 13.64, 27.36], [0.0, 12.15, 26.26], [3.3, 12.15, 25.16], [4.14, 13.65, 23.03], [3.32, 12.14, 20.91], [0.01, 12.1, 19.79], [4.15, 13.53, 18.7], [3.31, 15.13, 29.44], [4.14, 16.62, 27.36], [0.0, 15.13, 26.26], [3.3, 15.13, 25.16], [4.13, 16.62, 23.04], [3.31, 15.12, 20.89], [0.0, 15.12, 19.82], [4.22, 16.68, 18.79]], "relaxed_positions_A": [[4.45, 3.9, 6.56], [3.87, 8.95, 7.16], [1.97, 5.43, 6.87], [2.73, 1.62, 7.0], [4.42, 6.9, 6.96], [1.35, 3.49, 7.29], [1.94, 8.3, 7.3], [0.38, 1.81, 8.22], [1.02, 6.7, 8.37], [2.75, 3.6, 8.87], [4.72, 8.62, 9.01], [0.26, 4.86, 8.95], [3.45, 1.61, 9.11], [2.86, 6.46, 9.44], [4.56, 0.11, 10.32], [3.94, 4.97, 10.66], [2.15, 1.66, 10.82], [0.36, 6.72, 10.88], [4.62, 2.92, 10.86], [3.97, 8.56, 11.1], [2.02, 4.5, 11.4], [2.97, 7.04, 12.28], [0.98, 3.0, 12.59], [0.42, 8.65, 12.79], [4.65, 4.76, 12.82], [0.33, 1.02, 12.86], [1.05, 6.58, 12.97], [2.89, 2.61, 13.37], [2.11, 5.12, 14.32], [3.92, 1.04, 14.5], [4.73, 6.7, 14.64], [0.27, 2.91, 14.84], [2.31, 8.04, 14.82], [4.04, 4.75, 15.12], [2.06, 0.86, 15.4], [3.06, 3.28, 16.58], [3.38, 8.37, 16.88], [0.62, 4.76, 16.78], [4.59, 0.81, 16.65], [3.1, 6.19, 16.81], [1.08, 2.41, 16.89], [0.67, 7.65, 16.94], [1.97, 12.83, 6.56], [1.39, 0.02, 7.16], [4.45, 14.36, 6.87], [0.25, 10.55, 7.0], [1.93, 15.83, 6.96], [3.83, 12.42, 7.29], [4.42, 17.24, 7.3], [2.86, 10.74, 8.22], [3.51, 15.63, 8.37], [0.27, 12.53, 8.87], [2.24, 17.55, 9.01], [2.74, 13.79, 8.95], [0.97, 10.54, 9.11], [0.38, 15.39, 9.44], [2.08, 9.04, 10.32], [1.46, 13.9, 10.66], [4.63, 10.59, 10.82], [2.84, 15.65, 10.88], [2.14, 11.85, 10.86], [1.49, 17.49, 11.1], [4.51, 13.43, 11.4], [0.43, 15.98, 12.19], [3.45, 11.93, 12.57], [2.79, 17.64, 12.77], [2.08, 13.7, 12.73], [2.87, 9.92, 12.85], [3.46, 15.64, 13.0], [0.4, 11.49, 13.39], [4.4, 14.05, 14.16], [1.46, 9.95, 14.5], [1.99, 15.6, 14.53], [2.76, 11.89, 14.72], [4.58, 16.88, 14.66], [1.34, 13.55, 14.82], [4.52, 9.64, 15.39], [0.26, 12.23, 16.36], [0.75, 16.88, 17.1], [2.53, 13.82, 16.61], [2.1, 10.16, 16.66], [0.06, 14.99, 16.64], [3.3, 11.93, 17.09], [2.77, 16.57, 16.8], [0.83, 16.63, 29.45], [1.67, 0.25, 27.37], [2.49, 16.63, 26.27], [0.83, 16.63, 25.17], [1.64, 0.24, 23.08], [0.83, 16.65, 20.98], [2.49, 16.66, 19.85], [1.63, 0.3, 18.71], [0.83, 1.74, 29.45], [1.67, 3.23, 27.37], [2.49, 1.74, 26.27], [0.83, 1.74, 25.17], [1.63, 3.21, 23.12], [0.84, 1.74, 21.01], [2.49, 1.76, 19.88], [1.68, 3.27, 18.87], [3.31, 0.25, 29.45], [4.15, 1.74, 27.37], [0.01, 0.25, 26.27], [3.31, 0.25, 25.17], [4.11, 1.71, 23.09], [3.3, 0.27, 20.96], [0.02, 0.3, 19.87], [4.17, 1.87, 18.83], [0.83, 4.72, 29.45], [1.67, 6.21, 27.37], [2.49, 4.72, 26.27], [0.83, 4.72, 25.17], [1.61, 6.21, 23.13], [0.81, 4.71, 21.07], [2.48, 4.73, 20.0], [1.63, 6.19, 18.93], [3.31, 3.23, 29.45], [4.15, 4.72, 27.37], [0.01, 3.23, 26.27], [3.31, 3.23, 25.17], [4.1, 4.7, 23.13], [3.3, 3.23, 21.05], [0.01, 3.26, 19.96], [4.11, 4.74, 18.88], [0.83, 7.7, 29.45], [1.67, 9.18, 27.37], [2.49, 7.7, 26.27], [0.83, 7.7, 25.17], [1.63, 9.22, 23.09], [0.81, 7.7, 21.07], [2.48, 7.67, 20.02], [1.71, 9.07, 18.86], [3.31, 6.21, 29.45], [4.15, 7.7, 27.37], [0.01, 6.21, 26.27], [3.31, 6.21, 25.17], [4.1, 7.72, 23.12], [3.29, 6.2, 21.09], [4.94, 6.19, 20.0], [4.12, 7.66, 18.93], [0.83, 10.68, 29.45], [1.67, 12.16, 27.37], [2.49, 10.67, 26.27], [0.83, 10.67, 25.17], [1.64, 12.16, 23.06], [0.83, 10.67, 20.95], [2.51, 10.65, 19.84], [1.72, 12.12, 18.71], [3.31, 9.19, 29.45], [4.15, 10.67, 27.37], [0.01, 9.18, 26.27], [3.31, 9.18, 25.17], [4.13, 10.71, 23.08], [3.32, 9.21, 21.02], [0.01, 9.17, 19.89], [4.14, 10.64, 18.68], [0.83, 13.65, 29.45], [1.67, 15.14, 27.37], [2.49, 13.65, 26.27], [0.83, 13.65, 25.17], [1.64, 15.13, 23.06], [0.84, 13.63, 20.93], [2.5, 13.64, 19.81], [1.65, 15.19, 18.77], [3.31, 12.16, 29.45], [4.15, 13.65, 27.37], [0.01, 12.16, 26.27], [3.31, 12.16, 25.17], [4.12, 13.65, 23.06], [3.32, 12.15, 20.95], [0.02, 12.12, 19.81], [4.17, 13.57, 18.73], [3.31, 15.14, 29.45], [4.15, 16.63, 27.37], [0.01, 15.14, 26.27], [3.31, 15.14, 25.17], [4.11, 16.62, 23.07], [3.31, 15.13, 20.94], [0.01, 15.12, 19.85], [4.22, 16.67, 18.8]], "largest_force_eV_per_A": 0.035}, "run_times": ["structure search with the learned potential PET-MAD and D3 (180 atoms): 557 s on 16 vCPUs (AMD EPYC).", "r²SCAN+rVV10 relaxation of a slab in our DFT code, 7 runs (84 to 180 atoms): 112 to 1,873 s each on 16 vCPUs (AMD EPYC, Intel Xeon).", "r²SCAN+rVV10 single point of a slab in our DFT code, 3 runs (180 atoms): 199 to 370 s each on 60 vCPUs (AMD EPYC, Intel Xeon).", "r²SCAN+rVV10 single point of a slab in our DFT code, 4 runs (84 to 96 atoms): 89 to 161 s each on 16 vCPUs (AMD EPYC, Intel Xeon)."]}